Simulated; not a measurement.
{"formula": "CdSn4(PO4)6", "space_group": "R-3", "property": "orbital make-up of the electronic states", "method": {"name": "r²SCAN, with Löwdin's projections of the states", "program": "our DFT code", "known_error": "In our tests on 61 crystals, our DFT code and VASP agreed within 0.05 eV on a centre and 1 point on a share nine times in ten, but another choice of orbitals often changes a share by 10 to 60% of itself, and typically moves a centre by 0.1 eV, or by 0.3 for an early metal's d and 0.7 for a metal's p."}, "notes": ["Our DFT code projects the states on free atoms' orbitals, made orthogonal by Löwdin's method, and our own script averages over energy, so counts and shares are approximate.", "A shell's centre is the mean energy of the middle 80% of its filled states, over all its element's atoms, and its marks are the means around their 10% and 90% points. Its count includes its share of the bonds, so a formally empty shell has one too.", "What a shell has below the lowest energy that is counted, as in the 2s bands of N, O and F, is left out, so its count can be short.", "In our tests against measurement (in arXiv:1505.05245 and arXiv:2007.11150), r²SCAN put the d states of Zn and Cd 1.6 to 3.2 eV too high.", "Energies are from the valence-band top, and states are counted down to −12 eV, or −17 for Cd 4d and Sn 5s. A shell may have gaps between its marks, so its centre is a mean and needn't be a level. Weight in a distant band can pull a mark far out, and the centre too.", "The shares of the highest filled and the lowest empty state are means over any states that are degenerate with them. Those within 0.3 eV can differ, since a flatter band nearby can outweigh that state.", "These states are calculated without spin–orbit coupling, which would split Sn 5p.", "The remaining notes are on the crystal's structure and ground state.", "The gap in r²SCAN is typically 20 to 30% too narrow, by our tests."], "caution": "Some of these results are doubtful; see the notes after them.", "structure": {"cell": {"a": 8.454, "c": 22.446}, "sites": [["Cd", "3a", 0, 0, 0], ["Sn", "6c", 0, 0, 0.1467], ["Sn", "6c", 0, 0, 0.3538], ["P", "18f", 0.0049, 0.2908, 0.748], ["O", "18f", 0.0035, 0.2053, 0.808], ["O", "18f", 0.026, 0.1918, 0.0838], ["O", "18f", 0.081, 0.2249, 0.6981], ["O", "18f", 0.0796, 0.225, 0.4037]], "relaxed_in": "r²SCAN", "starting_structure": "a guess, made by putting other elements into another crystal's structure, and relaxing or resizing it with learned potentials"}, "values": {"filled_shells": {"Cd 4d": {"electrons_per_atom": 10.0, "centre_eV": -6.61, "lower_mark_eV": -7.0, "upper_mark_eV": -5.5}, "Sn 5s": {"electrons_per_atom": 0.6, "centre_eV": -8.17, "lower_mark_eV": -9.7, "upper_mark_eV": -4.0}, "Sn 5p": {"electrons_per_atom": 0.9, "centre_eV": -5.56, "lower_mark_eV": -8.1, "upper_mark_eV": -2.2}, "P 3p": {"electrons_per_atom": 1.0, "centre_eV": -4.92, "lower_mark_eV": -7.0, "upper_mark_eV": -2.3}, "O 2p": {"electrons_per_atom": 5.1, "centre_eV": -2.63, "lower_mark_eV": -6.8, "upper_mark_eV": -0.4}}, "shares_within_0.3_eV_of_the_valence_band_top_percent": {"O 2p": 98, "the rest": 1}, "shares_within_0.3_eV_of_the_conduction_band_bottom_percent": {"Sn 5s": 21, "O 2p": 10, "P 3p": 1, "Sn 5p": 1, "the rest": 67}, "shares_of_the_highest_filled_state_percent": {"O 2p": 99, "the rest": 1}, "shares_of_the_lowest_empty_state_percent": {"Sn 5s": 23, "O 2p": 8, "P 3p": 1, "the rest": 68}}, "ground_state": {"method": "r²SCAN", "program": "our DFT code", "energy_above_hull_meV_per_atom": 0, "magnetic_order": "none"}, "notes_on_the_results": {"notes": ["The rest of the states lies in shells that aren't named, such as most elements' outer s, or in no orbital, as between the atoms. At the conduction-band bottom it is so large that the named shells are a poor description. Most metals' empty p shells aren't projected on, so their neighbours' counts and shares take in part of that weight."]}, "run_times": {"this_property": ["Our DFT code, r²SCAN single point with density of states (35 atoms, 4×4×4 k-mesh, 8×8×8 k-mesh for the density of states): 66 s on 16 vCPUs (Intel Xeon)."]}}